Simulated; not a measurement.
{"formula": "Y4C2O", "space_group": "Imma", "property": "optical response and colour of a metal", "method": {"name": "r²SCAN", "program": "dft", "known_error": "In our tests on 21 metals, its reflectance near 633 nm missed the measured one by 4 percentage points in the median, but by 19 to 28 in copper, TiN and AuAl₂, and in an earlier test by 38 in VN."}, "notes": ["The spectrum is that of independent particles, without local fields or spin–orbit coupling. The free electrons' damping isn't calculated, but taken as 0.1 eV. The transitions between bands are smeared by 0.1 eV, and their lifetimes, which would smooth peaks and dips, are left out.", "A reflectance is a flat surface's at normal incidence, and the colour is that of its mirror reflection in daylight. They and ε are means over polarisations. The film is free-standing and has that mean ε, and the sunlight is AM1.5G. The sphere is far smaller than the wavelength, and a value for a range is a mean over photon energy.", "The lowest plasmon is taken as the first energy at which ε₁ rises through zero with an ε₂ under 2, or under 5 if that zero is sharp. The strongest peak of energy loss can lie far higher. Over 8 eV ε₁ often grazes zero, so the plasmon can be many eV wide, and another zero could have counted. Its energy hasn't been tested against measurement."], "structure": {"cell": {"a": 7.117, "b": 7.199, "c": 10.016}, "sites": [["Y", "8h", 0, 0.0167, 0.2494], ["Y", "8i", 0.2429, 0.25, 0.0055], ["C", "4a", 0, 0, 0], ["C", "4c", 0.25, 0.25, 0.25], ["O", "4b", 0, 0, 0.5]], "relaxed_in": "r²SCAN", "starting_structure": "a calculated one from the Alexandria database"}, "values": {"unscreened_plasma_energy_of_free_electrons_eV": 1.46, "least_unscreened_plasma_energy_over_polarisations_eV": 1.34, "polarisation_of_plasmon_and_onset": "along a", "lowest_plasmon_eV": 13.38, "interband_onset_eV": null, "reflectance_percent": {"450 nm": 28, "550 nm": 30, "633 nm": 33, "650 nm": 35}, "permittivity_at_633_nm": {"ε1": 3.8, "ε2": 8.4}, "interband_ε2": {"0.5 eV": 9.5, "0.75 eV": 8.3, "1 eV": 9.6, "1.25 eV": 11, "1.5 eV": 9.9, "2 eV": 8.1, "3 eV": 6.2, "5 eV": 5.2}, "colour_CIELAB": {"L*": 62, "a*": 2, "b*": 3, "C*": 4}, "sunlight_absorbed_by_an_opaque_piece_percent": 66, "daylight_through_a_10_nm_film_percent": 51, "width_of_hyperbolic_range_eV": 0.0, "absorption_of_a_small_sphere_in_water_um2_per_um3": {"400 to 700 nm": 17, "700 to 1350 nm": 6.5}, "mean_interband_ε2_from_800_to_2500_nm": 9.7}, "ground_state": {"method": "r²SCAN", "program": "dft", "energy_above_hull_meV_per_atom": 40, "magnetic_order": "none"}, "notes_on_the_results": {"notes": ["The free electrons' plasma energy is 1.46 eV (1.6 along a, 1.4 along b and 1.3 along c). The plasmon is given for light polarised along a, where the crystal conducts best. That polarisation's ε₁ first rises through zero at 0.43 eV, but with an ε₂ of 16 that is too damped to count as a plasmon. The lowest zero that is sharp, or has little loss, is the plasmon at 13.38 eV.", "Up to 8 eV, the mean ε₂ of the transitions between bands has local peaks of 11 at 1.3 eV and 7.1 at 6.4 eV. For light polarised along a, the ε₂ of the transitions between bands is already over 1 at 0.3 eV, the lowest energy that is looked at, so no onset is given. A clear window, in which it stays under 1 just above the plasmon, is looked for only where the plasmon lies under 5 eV.", "At 633 nm, depending on the polarisation, it reflects 31% along a, 32% along b and 37% along c, a contrast of 6 points.", "The absorption of a small sphere of it in water has no strong, clear peak between 0.5 and 5 eV, but rises to 35 μm² per μm³ by 5 eV. The sphere's plasmon needs ε₁ near −3.5 and a small ε₂.", "From 6.83 eV to 6.98 eV, ε₁ is negative for one polarisation and positive for another, and that is the widest of several such stretches. But to count as hyperbolic it has to be larger in size than ε₂ in both, and no such range is 0.05 eV wide. Within that stretch it comes nearest at 6.92 eV, where ε is 0.84 + 4.7i along a, 1.9 + 6.7i along b and −0.13 + 5.9i along c."]}, "run_times": {"this_property": ["r²SCAN single point with independent-particle optics (14 atoms, 6×6×6 k-mesh, 176 bands, k·p interpolation between the k-points): 2.3 min on 4 vCPUs (AMD EPYC)."]}}